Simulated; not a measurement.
{"what": "The least recoil energy that knocks MoO₆S off a surface, as in sputtering and in the ion step of plasma atomic layer etching", "surface": "a monolayer of MoS₂, then modified (added O: 8 in the cell, or 5.7 per nm²)", "kick": "It's given to the group MoO₆S, led by its Mo, along the outward normal. All its atoms get the same velocity, whereas a real collision usually hits one. Of a recoil of the Mo alone, only 43% would be the motion of the group as a whole, so its threshold could be quite different.", "series": "Other records change the material, its ending, the modifier, its coverage, the kicked atoms or the angle.", "method": "Born–Oppenheimer molecular dynamics in plane-wave PAW DFT, with r²SCAN in VASP, a cutoff of 400 eV and no dipole correction. It has Γ alone, Gaussian smearing of 0.08 eV, whose free energy it follows, and the PAW files Mo, O and S.", "search": "The kicked atoms are given one common velocity, and the rest start still, at 0 K. Velocity Verlet moves them on VASP's forces, with no thermostat and a time step that keeps each move under about 0.1 Å. As bonds stretch, the electrons are solved again from spin-polarised starts, and a lower state is taken. A trial near the threshold then goes back to about where that state became the lower. The energy that it still gains is added to the outward motion of the kicked atoms and their ligands. A trial ends once the leading atom has turned back, or has come clear, with whatever it carries, by 2.5 Å more than the covalent radii's sum and at least 4 Å, or by 0.8 Å less once it's over the whole slab and pulled by under 0.2 eV/Å. One that does neither in 1.6 ps or 700 steps, or that nears the slab's next image, counts as not leaving. One that is clear counts as leaving if it has energy to spare. That is its kinetic energy along the normal, less the binding that remains and the numerical drift of the total energy, of which a hot molecule, or one with atoms that weren't kicked, is charged only its rise's share. The binding comes from the slab and the fragment calculated apart, each neutral and as it stands. Kicks are tried until one that takes it off and one that doesn't lie within 6%. That assumes that a stronger kick never does less, which can fail where the atom runs into others or can take them with it. Where that seemed likely, a weaker kick was tried too.", "limits": "This is one site and one direction, and counts only the first flight. What leaves is taken to be neutral, and the electrons stay in their lowest state that was found. Their total spin is free to change, which a real flight may be too quick for, and would then cost more. There are no vibrations, which would spread the threshold, and no spin–orbit coupling, which would lower it for a heavy open-shell atom. It isn't the ion energy at which sputtering begins, since an ion passes on only part of its energy, and that has to be turned outwards.", "check_against_measurements": "Three thresholds in r²SCAN were checked against electron-beam damage. A threshold's largest part is the energy to free an atom, which was checked by 24 elements' cohesive energies, without zero-point or spin–orbit terms. In r²SCAN those are a mean of 0.36 eV (6%) off, and the differences between elements 0.51 eV (25%), of which 94% have the right sign. The three thresholds meet the marks that were set beforehand, and those differences miss theirs, of 20%. Neither check has a surface of this sort, so it's unchecked.", "slab": "Mo₁₆O₈S₃₂, over 140 Å². The sheet has the bulk crystal's lattice, and hangs free. The modified layer is the lowest, in r²SCAN+rVV10 in our DFT code, of those that learned potentials proposed after 15,687 trial structures. A plasma leaves a layer that is less ordered, and often thicker. Its lattice is r²SCAN+rVV10's, from our DFT code. Its free atoms were relaxed in r²SCAN in VASP, to a largest force of 0.02 eV/Å.", "threshold_in_r²SCAN": {"eV": 2.34, "between_eV": [2.264, 2.389], "found": "where the spare energy vanishes, by interpolation", "the_Mo_leaves_just_above_it_as": "MoO₆S", "ratio_to_the_frozen_removal_energy": 0.79}, "the_kicked_atoms": {"about": "In r²SCAN, before the kick. Bonds are judged by distance, up to 1.25 times the covalent radii's sum, but none is counted between a compound's cations, and only one for an H on a non-metal. Bader's charges scatter by about 0.1 e between like atoms.", "kicked_mass_Da": 224.0, "depth_of_the_Mo_under_the_highest_atom_Å": 2.66, "bonds_to_the_rest_Å": {"Mo–O": [2.06]}, "bonds_within_the_group_Å": {"Mo–S": [2.77], "Mo–O": [1.71, 1.72, 2.03, 2.08], "S–O": [1.42, 1.43, 1.56, 1.57]}, "Bader_charges_e": {"the_kicked_Mo": 2.32, "the_whole_group": -0.28, "mean_of_the_atoms_that_hold_it": {"O": -1.04}}, "the_slab's_gap_on_these_k_points_eV": 0.79}, "frozen_removal_energy": {"about": "The energy to take the kicked atoms far away with every atom frozen, theirs and the slab's, as single points on the r²SCAN structure. The slab and the free atoms are each neutral, and each the lowest that a few starting spins led to. The other methods start from r²SCAN's electronic states, and only rVV10 has long-range dispersion. Nothing relaxes, so it's more than a desorption energy.", "eV": {"r²SCAN": 2.95, "r²SCAN+rVV10": 3.45, "PBEsol": 2.83, "RPBE": 1.72, "HSE06": 2.77}, "the_methods": "agree that it costs energy", "spread_eV": 1.73, "spread_%_of_r²SCAN's": 58.5, "moments_in_r²SCAN_μB": {"free MoO₆S": 0, "the slab that is left": 0.0}}, "trials_in_r²SCAN": [{"kick_eV": 2.264, "outcome": "MoO₆S comes clear, but would fall back", "after_fs": 401, "steps_calculated": 135, "highest_rise_of_the_group's_centre_Å": 2.5, "binding_that_remains_eV": 0.15, "spare_eV": -0.1, "gained_by_changes_of_spin_state_eV": 0.01, "drift_of_the_total_energy_%_of_the_kick": 7.6}, {"kick_eV": 2.389, "outcome": "MoO₆S leaves", "after_fs": 221, "steps_calculated": 75, "highest_rise_of_the_group's_centre_Å": 1.81, "binding_that_remains_eV": 0.18, "spare_eV": 0.07, "gained_by_changes_of_spin_state_eV": 0.01, "drift_of_the_total_energy_%_of_the_kick": 5.3}, {"kick_eV": 2.657, "outcome": "MoO₆S leaves", "after_fs": 206, "steps_calculated": 70, "highest_rise_of_the_group's_centre_Å": 1.94, "drift_of_the_total_energy_%_of_the_kick": 5.1}, {"kick_eV": 4.429, "outcome": "MoO₆S leaves", "after_fs": 113, "steps_calculated": 39, "highest_rise_of_the_group's_centre_Å": 1.8, "drift_of_the_total_energy_%_of_the_kick": 2.3}], "the_slowest_flight_that_left": {"about": "In r²SCAN, after the kick of 2.389 eV. The rise, the kinetic energy and the pull are along the normal, for the centre of mass of the kicked atoms with any ligands that hung on them, less any that have broken away. Their moment is that within the PAW spheres, which hold only part of it.", "columns": ["fs", "rise_Å", "kinetic_energy_eV", "the_cell's_potential_energy_eV", "pull_back_eV_per_Å", "moment_μB"], "rows": [[38.04, 0.51, 1.62, 0.72, 2.17, 0.0], [92.04, 1.02, 0.68, 1.41, 1.16, 0.0], [170.04, 1.52, 1.64, 0.08, 0.0]], "hardest_pull_eV_per_Å": 2.23, "at_a_rise_of_Å": 0.58, "as_MoO₆S_comes_clear": {"angle_from_the_normal_deg": 9, "kinetic_energy_of_its_sideways_motion_eV": 0.01, "kinetic_energy_of_its_rotation_and_vibration_eV": 0.25, "kinetic_energy_of_the_slab_eV": 0.37, "largest_move_of_an_atom_of_the_slab_Å": 0.2}}, "tests_of_the_method": {"The frozen removal energy in r²SCAN on a shifted 2×2 mesh": {"eV": 2.93, "difference_eV": -0.02, "difference_%": -0.7}}, "structure": {"about": "In Å, with atoms counted from 0.", "cell": [[12.693, 0.0, 0.0], [-6.346, 10.992, 0.0], [0.0, 0.0, 21.5]], "symbols": ["S", "S", "S", "S", "S", "S", "S", "S", "S", "S", "S", "S", "S", "S", "S", "S", "Mo", "Mo", "Mo", "Mo", "Mo", "Mo", "Mo", "Mo", "Mo", "Mo", "Mo", "Mo", "Mo", "Mo", "Mo", "S", "S", "S", "S", "S", "S", "S", "S", "S", "S", "S", "S", "S", "S", "S", "S", "O", "O", "O", "O", "Mo", "O", "O", "O", "O"], "positions": [[1.569, 0.931, 2.002], [-0.064, 3.734, 2.026], [-1.612, 6.42, 2.156], [-3.192, 9.096, 2.041], [4.768, 0.917, 1.985], [3.201, 3.636, 1.938], [1.702, 6.357, 1.75], [-0.004, 9.203, 1.963], [7.96, 0.941, 2.006], [6.373, 3.655, 1.981], [4.821, 6.43, 1.946], [3.226, 9.196, 1.967], [11.113, 0.947, 2.025], [9.527, 3.666, 2.055], [7.934, 6.43, 2.05], [6.348, 9.176, 2.014], [0.001, 1.882, 3.569], [-1.659, 4.636, 3.628], [-3.195, 7.282, 3.641], [-4.764, 10.086, 3.564], [3.18, 1.842, 3.53], [1.661, 4.631, 3.448], [-1.618, 10.103, 3.552], [6.349, 1.831, 3.558], [4.771, 4.584, 3.511], [3.194, 7.276, 3.454], [1.606, 10.109, 3.545], [9.519, 1.83, 3.599], [7.908, 4.574, 3.581], [6.328, 7.339, 3.576], [4.772, 10.094, 3.572], [1.596, 0.954, 5.109], [0.057, 3.78, 5.081], [-2.43, 8.38, 8.417], [-3.184, 9.181, 5.111], [4.744, 0.927, 5.106], [3.163, 3.703, 5.056], [0.666, 7.713, 3.317], [-0.055, 9.128, 5.041], [7.927, 0.9, 5.134], [6.31, 3.663, 5.119], [4.703, 6.408, 5.085], [3.167, 9.099, 5.095], [11.13, 0.935, 5.146], [9.48, 3.652, 5.158], [7.87, 6.399, 5.157], [6.342, 9.178, 5.137], [-3.202, 8.214, 9.593], [-2.171, 9.707, 7.949], [-1.081, 7.588, 8.498], [1.747, 6.277, 4.52], [-1.311, 6.324, 6.93], [-1.829, 6.3, 4.938], [0.396, 6.352, 6.745], [-2.993, 7.509, 7.248], [-1.704, 4.785, 7.555]], "held_atoms": [], "kicked_atoms": [51, 33, 47, 48, 49, 54, 53, 55], "direction_of_the_kick": [0, 0, 1], "moves_of_over_0.2_Å_by_the_end_of_the_trial_at_2.389_eV": {"Mo 19": [0.02, 0.01, 0.2], "S 33": [0.01, -0.36, 2.18], "O 47": [-0.38, -0.65, 1.66], "O 48": [0.34, -0.45, 2.97], "O 49": [-0.22, -0.72, 2.13], "Mo 51": [-0.15, 0.05, 1.8], "O 53": [-0.64, 0.39, 0.84], "O 54": [0.36, 0.41, 1.76], "O 55": [-0.52, 0.11, 0.81]}}, "run_times": ["r²SCAN relaxation in VASP (56 atoms): 1,241 s on 16 vCPUs (Intel Xeon).", "single point in VASP (r²SCAN), 10 runs (48 to 56 atoms): 103 to 362 s each on 16 vCPUs (AMD EPYC).", "single points of a free atom or molecule in VASP, in several spin states (r²SCAN), 7 runs (8 atoms): 159 to 499 s each on 16 vCPUs (AMD EPYC, Intel Xeon).", "a leg of a r²SCAN trajectory in VASP, 13 runs (56 atoms): 589 to 4,571 s each on 16 vCPUs (AMD EPYC, Intel Xeon).", "single points in VASP (r²SCAN, r²SCAN+rVV10, PBEsol, RPBE), 2 runs (48 to 56 atoms): 132 to 143 s each on 16 vCPUs (AMD EPYC, Intel Xeon).", "single points of a free atom or molecule in VASP, in several spin states (r²SCAN, r²SCAN+rVV10, PBEsol, RPBE) (8 atoms): 381 s on 16 vCPUs (Intel Xeon).", "r²SCAN single point in VASP, with Bader's charges by critic2 (56 atoms): 124 s on 16 vCPUs (AMD EPYC).", "single points in VASP (r²SCAN, HSE06), 2 runs (48 to 56 atoms): 306 to 385 s each on 16 vCPUs (AMD EPYC).", "single points of a free atom or molecule in VASP, in several spin states (r²SCAN, HSE06) (8 atoms): 342 s on 16 vCPUs (Intel Xeon)."]}